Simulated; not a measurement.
{"formula": "LiInPaBr6", "space_group": "P-31c", "property": "relaxed structure and formation energy", "method": {"name": "r²SCAN+rVV10", "program": "dft", "known_error": "On compounds of Pa to Cm in our tests, with or without rVV10, it missed over 50 measured formation enthalpies by 0.07 to 0.08 eV per atom and 147 volumes by 2.2% on average. Its competing phases and elements may have used any of our builds. Put on one zero, their energies agreed within 0.13 meV per atom in nine of ten, but about one magnetic run in fifty ended in another state."}, "notes": ["A learned potential took the relaxation's first steps, and DFT finished it. No distortion of lower symmetry was looked for, except any that an order of spins or orbitals brings, so the crystal may be unstable against one.", "The values with spin–orbit coupling rest on a further run, with no atom moved and the spins started along c. All the others leave it out. With Pa to Cm we haven't tested the coupling's effect on the formation energy against measurement, and it can differ much between functionals and between programs.", "The hull is built from a list of measured and predicted phases of these elements, in the same method. Most of those were relaxed by a learned potential and then loosely by DFT, which in a few left the potential's cell as it was.", "In our tests the cohesive energies of Th to Cm missed by up to 1 eV per atom.", "Our list of phases has no other structure of this formula, so none was compared.", "Few compounds of Pa have been made, so a missing competing phase is likelier than usual.", "A partly filled 5f shell has several states in r²SCAN, and a calculation can end in one that is up to 0.1 eV per atom above the lowest, with another gap and another ranking of the magnetic orders.", "The moments on protactinium are the spins alone, without the orbital moment, which opposes the spin and is usually as large or larger. The real moments on protactinium, and their order, may be quite different, or they may vanish.", "Protactinium has no stable isotope, so this crystal is radioactive.", "With spin–orbit coupling a gap in r²SCAN+rVV10 is usually too narrow, so it needn't be nearer the real one than the gap without.", "r²SCAN+rVV10 can choose the wrong magnetic order, or give one to a crystal that really has none."], "caution": "Some of these results are doubtful; see the notes after them.", "structure": {"cell": {"a": 7.13, "c": 13.867}, "sites": [["Li", "2c", "1/3", "2/3", 0.25], ["In", "2b", 0, 0, 0], ["Pa", "2d", "2/3", "1/3", 0.25], ["Br", "12i", 0.0064, 0.3705, 0.134]], "relaxed_in": "r²SCAN+rVV10", "before_relaxation": {"source": "a calculated one from the Alexandria database", "space_group": "P-31c", "cell": {"a": 7.235, "c": 14.545}, "sites": [["Li", "2c", "1/3", "2/3", 0.25], ["In", "2b", 0, 0, 0], ["Pa", "2d", "2/3", "1/3", 0.25], ["Br", "12i", 0.0019, 0.3659, 0.1395]]}}, "values": {"formation_energy_eV_per_atom": -1.477, "energy_above_hull_meV_per_atom": 24, "cohesive_energy_eV_per_atom": 3.7, "band_gap_eV": 1.21, "gap_is_direct": false, "least_direct_gap_eV": 1.23, "density_g_per_cm3": 4.53, "volume_Å3_per_atom": 33.92, "magnetic_order": "ferromagnetic", "kind_of_order_is_decided_in_this_method": false, "net_moment_μB_per_formula_unit": 1.0, "formation_energy_with_spin_orbit_eV_per_atom": -1.472, "band_gap_with_spin_orbit_eV": 0.95, "dimensions_of_bonding": 3, "is_polar": false, "nearest_neighbours_Å": {"Li–Br": 2.75, "Pa–Br": 2.81, "In–Br": 3.21}, "neighbours": {"Li": "6 Br at 2.75 Å [LiBr₆ octahedron, angles 85 to 97°]", "In": "6 Br at 3.21 Å [InBr₆ octahedron]", "Pa": "6 Br at 2.81 Å [PaBr₆ octahedron, angles 83 to 97°]", "Br": "1 Li at 2.75 Å, 1 Pa at 2.81 Å and 1 In at 3.21 Å"}, "lowest_mixture_of_other_formulas": [{"formula": "In2PaBr6", "space_group": "P2_1/c", "share_of_atoms": 0.5, "formation_energy_eV_per_atom": -1.282, "structure_is_from": "Alexandria"}, {"formula": "Li2PaBr6", "space_group": "P-31c", "share_of_atoms": 0.5, "formation_energy_eV_per_atom": -1.72, "structure_is_by_analogy": true}], "energy_above_that_mixture_meV_per_atom": 24}, "notes_on_the_results": {"notes": ["Through its 6 Br, Li shares edges with 3 Pa, and corners with 6 In. Through its 6 Br, In shares corners with 6 Li and 6 Pa. Through its 6 Br, Pa shares edges with 3 Li, and corners with 6 In.", "The formation energy is relative to bcc Li, fcc In, tetragonal Pa and solid Br₂.", "The magnetic order is undecided, since the lowest states are too close to rank with confidence. The spins lie 7.1 Å or more apart and hardly couple, so they would be paramagnetic at all but the lowest temperatures.", "The band gap is indirect, from Γ to a point near k = (0.33, 0.33, 0.33). Both edges of the gap belong to the majority spin. The least direct gap within one spin lies at a point near k = (0.33, 0.28, 0.33). r²SCAN puts the filled 5f levels of protactinium too high and the empty ones too low, so the real gap may be much wider than r²SCAN's, as it was by 1.5 to 2 eV in our tests of three dioxides. Here k is in the reciprocal axes of the conventional cell."]}, "run_times": {"relaxation_and_ground_state": ["The learned potential PET-MAD, first guess at the structure, which DFT may not use (18 atoms): 10 s on 4 vCPUs (AMD EPYC).", "r²SCAN+rVV10 single point, 7 runs (spin-polarised): from 4 s (18 atoms, 32 k-points, light settings) to 28 s (36 atoms, 16 k-points, light settings) on 16 vCPUs, summing to 2.2 min.", "r²SCAN+rVV10 single point (18 atoms, 32 k-points, light settings): 23 s on 4 vCPUs (Intel Xeon).", "r²SCAN+rVV10 relaxation, 3 runs (18 atoms, spin-polarised): from 16 s (75 k-points, 2 steps) to 33 s (32 k-points, 7 steps) on 16 vCPUs (Intel Xeon), summing to 67 s.", "r²SCAN+rVV10 single point with band energies, 3 runs (18 atoms, spin-polarised): from 11 s (12 k-points, bands at 12 k-points) to 28 s (75 k-points, bands at 29 k-points) on 16 vCPUs (Intel Xeon), summing to 57 s.", "r²SCAN+rVV10+SOC single point with band energies, 2 runs (18 atoms, 12 k-points): 50 s (with a search for the band edges over many further k-points) and 53 s (bands at 12 k-points) on 16 vCPUs (Intel Xeon).", "Together these used 98 vCPU-minutes."]}}